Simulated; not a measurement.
{"formula": "MnAgZn4", "space_group": "P4/mmm", "property": "magnetic ground state among collinear orders", "method": {"name": "r²SCAN", "program": "dft", "known_error": "On metals of V to Ni other than oxides and halides in our tests, it told rightly whether a magnet has a net moment or is an antiferromagnet in 82 of 96, made strong magnets' net moments 14% too large on average, and gave moments to 13 of 22 that have no magnetic order. Its competing phases and elements may have used any of our builds. Put on one zero, their energies agreed within 0.13 meV per atom in nine of ten, but about one magnetic run in fifty ended in another state."}, "notes": ["The moments are spins alone, and a site's is that within a sphere whose radius is about 0.4 of its atom's shortest bond.", "A label such as Zn2 counts that element's sites, in the structure's order.", "Plain r²SCAN's moments in the antiferromagnetic metals that we tested were about right where the measured ones are large, but 1 to 2 μB too high where those are about 2 μB or less. Plain r²SCAN also gives moments, small or large, to many metals that have no magnetic order."], "caution": "Some of these results are doubtful; see the notes after them.", "structure": {"cell": {"a": 2.838, "c": 10.904}, "sites": [["Mn", "1a", 0, 0, 0], ["Ag", "1d", 0.5, 0.5, 0.5], ["Zn", "2g", 0, 0, 0.3231], ["Zn", "2h", 0.5, 0.5, 0.165]], "relaxed_in": "r²SCAN", "starting_structure": "a calculated one from the Alexandria database"}, "values": {"magnetic_order": "antiferromagnetic", "kind_of_order_is_decided_in_this_method": false, "net_moment_μB_per_formula_unit": 0.0, "site_moments_μB": {"Mn": [3.84, -3.84], "Zn2": [0.05, -0.05]}, "list_of_orders": [{"order": "spins opposed in none of the Mn–Mn pairs at 2.85 Å and half at 10.82 Å", "energy_meV_per_magnetic_atom": -5.7}, {"order": "the ground state's order (spins opposed in none of the Mn–Mn pairs at 2.85 Å and all at 10.82 Å)", "energy_meV_per_magnetic_atom": -0.7}, {"order": "parallel spins", "energy_meV_per_magnetic_atom": 0}, {"order": "spins opposed in 1/4 of the Mn–Mn pairs at 2.85 Å and all at 10.82 Å", "energy_meV_per_magnetic_atom": 27}, {"order": "spins opposed in all of the Mn–Mn pairs at 2.85 Å and all at 10.82 Å", "energy_meV_per_magnetic_atom": 119}]}, "ground_state": {"method": "r²SCAN", "program": "dft", "energy_above_hull_meV_per_atom": 36}, "notes_on_the_results": {"notes": ["By their coarse meshes of k-points, the list's energies can be several meV off.", "The magnetic order is undecided, since the lowest states are too close to rank with confidence. One of them has a net moment of 3.8 μB per formula unit, and the values are for another. Spins are parallel out to 10.23 Å, and opposed in all of the Mn–Mn pairs at 10.90 Å and in all at 11.27 Å. The spins form alternating (001) layers, 10.9 Å apart.", "This is the lowest state found from ten collinear starts. The list's distances and energies, per Mn, are from rougher runs with fewer k-points, on the structure relaxed from parallel spins. With the two compared states relaxed and with the full k-points, this state lies 3.3 meV per Mn below parallel spins. The order that is lowest in the list ends 3.1 meV per Mn above this one. The list leaves out further states, from +27 up."]}}